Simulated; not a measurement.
{"formula": "C14H28CoN2O12", "space_group": "P-1", "property": "relaxed structure and formation energy", "method": {"name": "r²SCAN+U+rVV10 (U = 2.3 eV on Co)", "program": "dft", "known_error": "On molecular and organic crystals with hydrogen in our tests, none with a Hubbard U, it put 14 formation energies 0.1 eV per atom below their measured enthalpies, and made volumes 5% too small, on average. Its competing phases and elements may have used any of our builds. Put on one zero, their energies agreed within 0.13 meV per atom in nine of ten, but about one magnetic run in fifty ended in another state."}, "notes": ["The hull is built from a list of measured and predicted phases of these elements, in the same method. Most of those were relaxed by a learned potential and then loosely by DFT, which in a few left the potential's cell as it was.", "The energies of the metals with a U, and of O₂, F₂ and Cl₂, each have a shift that is fitted to measured formation enthalpies.", "The formation energy leaves out zero-point energy, which matters with so much hydrogen.", "An organic compound can lie far above the hull and still keep, since its bonds change only over high barriers.", "The groups are judged by their atoms' distances, and leave out bonds to metals.", "A label such as H1 counts that element's sites, in the structure's order.", "The formation energy is relative to N₂ molecules, H₂ molecules, Co's fitted energy, graphite and O₂'s fitted energy.", "Our list of phases has no other structure of this formula, so none was compared.", "In our tests on oxides, the gap in r²SCAN with a U missed measured ones by 0.5 eV on average, and was about as often too wide as too narrow.", "r²SCAN+U+rVV10 can choose the wrong magnetic order, or give one to a crystal that really has none."], "caution": "Some of these results are doubtful; see the notes after them.", "values": {"formation_energy_eV_per_atom": -0.633, "energy_above_hull_meV_per_atom": 94, "band_gap_eV": 2.33, "gap_is_direct": false, "least_direct_gap_eV": 2.4, "density_g_per_cm3": 1.65, "volume_Å3_per_atom": 8.37, "magnetic_order": "ferromagnetic", "kind_of_order_is_decided_in_this_method": false, "net_moment_μB_per_formula_unit": 3.0, "covalent_groups_of_non_metals_per_formula_unit": {"C10H8N2": 1, "H2O": 8, "C4H4O4": 1}, "dimensions_of_bonding": 1, "is_polar": false, "nearest_neighbours_Å": {"H–O": 0.98, "H–C": 1.08, "C–O": 1.26, "N–C": 1.34, "C–C": 1.38, "Co–O": 2.05}, "neighbours": {"N": "2 C at 1.34 Å (118° apart) and 1 Co at 2.11 Å", "H1, H2, H3, H4, H9 and H12": "1 C at 1.08 to 1.09 Å", "H5, H7, H8, H10 and H14": "1 O at 0.99 to 1.00 Å, facing 1 O at 1.59 to 1.74 Å (O–H···O 164 to 178°)", "H6, H11 and H13": "1 O at 0.98 Å, facing 1 O at 1.81 to 1.84 Å (O–H···O 168 to 174°)", "Co": "4 O (2 at 2.05 and 2 at 2.15 Å) and 2 N at 2.11 Å [CoO₄N₂ octahedron, angles 87 to 93°]", "C1": "3 C (2 at 1.40 and 1 at 1.48 Å)", "C2 and C5": "1 H at 1.08 to 1.09 Å, 1 N at 1.34 Å and 1 C at 1.38 Å (N–C–C 123°)", "C3 and C4": "1 H at 1.08 Å and 2 C at 1.38 to 1.40 Å (C–C–C 120°)", "C6": "2 O at 1.26 and 1.27 Å (124° apart) and 1 C at 1.51 Å", "C7": "2 H at 1.09 Å (105° apart) and 2 C at 1.50 and 1.51 Å (C–C–C 115°)", "O1 and O2": "2 H at 0.98 to 1.00 Å (106 to 108° apart) and 1 Co at 2.05 to 2.15 Å", "O3 and O4": "1 C at 1.26 to 1.27 Å", "O5 and O6": "2 H at 0.98 to 1.00 Å (104 to 108° apart)"}, "lowest_mixture_of_other_formulas": [{"formula": "H2O", "space_group": "R-3", "share_of_atoms": 0.474, "formation_energy_eV_per_atom": -1.085, "structure_is_from": "the Materials Project"}, {"formula": "C", "share_of_atoms": 0.237}, {"formula": "(NH4)2CO3·H2O", "space_group": "Pnma", "share_of_atoms": 0.149, "formation_energy_eV_per_atom": -0.868, "structure_is_from": "OQMD"}, {"formula": "NH3·H2O", "space_group": "Pbca", "share_of_atoms": 0.123, "formation_energy_eV_per_atom": -0.682}, {"formula": "Co", "share_of_atoms": 0.018}], "energy_above_that_mixture_meV_per_atom": 94}, "structure": {"cell": {"a": 6.863, "b": 7.685, "c": 9.737, "alpha": 79.44, "beta": 87.6, "gamma": 71.03}, "sites": [["N", "2i", 0.0417, 0.8069, 0.1898], ["H", "2i", 0.0631, -0.0206, 0.6969], ["H", "2i", 0.094, 0.1806, 0.4775], ["H", "2i", 0.114, 0.3525, 0.3026], ["H", "2i", 0.1375, 0.5759, 0.0937], ["H", "2i", 0.2422, 0.1934, 0.0178], ["H", "2i", 0.2464, 0.0865, 0.1718], ["H", "2i", 0.303, 0.7646, 0.868], ["H", "2i", 0.3974, 0.8112, 0.9999], ["H", "2i", 0.3595, 0.4049, 0.5873], ["H", "2i", 0.3726, 0.3854, 0.8407], ["H", "2i", 0.4158, 0.902, 0.4046], ["H", "2i", 0.3906, 0.6228, 0.3652], ["H", "2i", 0.4373, 0.176, 0.8134], ["H", "2i", 0.5082, 0.0548, 0.334], ["Co", "1a", 0, 0, 0], ["C", "2i", 0.0097, 0.5637, 0.4353], ["C", "2i", 0.0209, 0.1292, 0.6916], ["C", "2i", 0.0385, 0.2441, 0.5682], ["C", "2i", 0.0755, 0.4982, 0.3107], ["C", "2i", 0.0892, 0.6231, 0.1919], ["C", "2i", 0.3991, 0.6425, 0.6492], ["C", "2i", 0.4745, 0.4765, 0.5756], ["O", "2i", 0.1539, 0.1554, 0.0919], ["O", "2i", 0.2832, 0.8582, 0.9307], ["O", "2i", 0.3423, 0.6085, 0.7739], ["O", "2i", 0.3978, 0.8016, 0.5868], ["O", "2i", 0.3986, 0.2528, 0.8865], ["O", "2i", 0.4331, 0.9729, 0.3128]], "relaxed_in": "r²SCAN+U+rVV10 (U = 2.3 eV on Co)", "before_relaxation": {"source": "a measured one from the Crystallography Open Database", "space_group": "P-1", "cell": {"a": 7.177, "b": 7.753, "c": 9.877, "alpha": 79.28, "beta": 87.59, "gamma": 71.31}, "sites": [["N", "2i", 0.0262, 0.8104, 0.1915], ["H", "2i", 0.0702, 0.0034, 0.6913], ["H", "2i", 0.0871, 0.1967, 0.4901], ["H", "2i", 0.1054, 0.3771, 0.3096], ["H", "2i", 0.1225, 0.5815, 0.1152], ["H", "2i", 0.221, 0.185, 0.029], ["H", "2i", 0.222, 0.087, 0.155], ["H", "2i", 0.282, 0.77, 0.884], ["H", "2i", 0.361, 0.807, 0.987], ["H", "2i", 0.376, 0.414, 0.584], ["H", "2i", 0.387, 0.348, 0.86], ["H", "2i", 0.408, 0.921, 0.385], ["H", "2i", 0.412, 0.606, 0.374], ["H", "2i", 0.441, 0.181, 0.825], ["H", "2i", 0.485, 0.054, 0.33], ["Co", "1a", 0, 0, 0], ["C", "2i", 0.0064, 0.5648, 0.4356], ["C", "2i", 0.0339, 0.1299, 0.691], ["C", "2i", 0.045, 0.2456, 0.5693], ["C", "2i", 0.0694, 0.5028, 0.3125], ["C", "2i", 0.0783, 0.6267, 0.1956], ["C", "2i", 0.402, 0.6418, 0.6472], ["C", "2i", 0.4756, 0.4769, 0.5747], ["O", "2i", 0.1576, 0.1472, 0.0885], ["O", "2i", 0.2648, 0.8389, 0.9397], ["O", "2i", 0.3474, 0.6073, 0.7691], ["O", "2i", 0.4, 0.7979, 0.5865], ["O", "2i", 0.4063, 0.2511, 0.8918], ["O", "2i", 0.4242, 0.9821, 0.3124]]}}, "measured": ["Measured at 291 K: a = 7.177 Å, b = 7.753 Å, c = 9.877 Å, α = 79.28°, β = 87.59° and γ = 71.31° (Mao et al., Dalton Transactions, 2004; COD 7027881). The relaxed volume is 6.7% smaller. In the measured cell, the relaxed fractional coordinates put every atom but H within 0.24 Å of its measured place, and every H within 0.31 Å. A measured place of H is often rough, above all where it was found with X-rays, which hardly see H and put it too near the atom that it is bonded to."], "notes_on_the_results": {"notes": ["DFT reaches this structure both by itself and after a learned potential has taken the relaxation's first steps. No distortion of lower symmetry was looked for, except any that an order of spins or orbitals brings, so the crystal may be unstable against one.", "Another state ties with parallel spins, which are shown by convention.", "The lowest orders that were compared lie within 1 meV per magnetic atom of each other, so in this method the crystal would order only below about 10 K, if at all, unless other pairs of spins couple more strongly.", "Its volume ends 7% smaller than in the measured structure from which it began. The calculation leaves out thermal and zero-point expansion.", "The strongest bonds, judged by their lengths, form chains and separate C₄H₄O₄ and H₂O groups, and the shortest contact between those is H–O at 1.59 Å. Between atoms other than H it is O–O at 2.59 Å.", "The lowest calculated mixture of competing phases rests on the fitted energy of Co, with which that metal's compounds are usually off by 0.1 eV for each of its atoms, and seldom by over 0.3. Alloys and other metal-rich compounds of Co are left out in r²SCAN+U+rVV10, and one of them might lower the mixture.", "The magnetic order is undecided, since the lowest states are too close to rank with confidence.", "Occupations of the d shells' natural orbitals, out of 1 for each spin, with U = 2.3 eV on Co: Co, majority 1.00 × 4, 0.99 and minority 0.99, 0.98, 0.14, 0.10, 0.03.", "The electrons with a U may settle in several states, and this is the lowest that a search found in this cell.", "The band gap is indirect, from the zone-boundary point k = (0.5, 0, −0.5) to the zone-boundary point k = (0, 0.5, 0.5). Both edges of the gap belong to the majority spin. The least direct gap within one spin lies at the zone-boundary point k = (0, 0.5, 0.5). Here k is in the reciprocal axes of the conventional cell."]}, "run_times": {"relaxation_and_ground_state": ["The learned potential PET-OMat, first guess at the structure, which DFT may not use (57 atoms): 36 s on 4 vCPUs (AMD EPYC).", "r²SCAN+U+rVV10 single point, 22 runs: from 9 s (57 atoms, 24 k-points, light settings) to 26 s (114 atoms, 12 k-points, spin-polarised, light settings) on 16 vCPUs (AMD EPYC), summing to 6.4 min.", "r²SCAN+U+rVV10 search for the lowest filling of the orbitals, 4 runs (57 atoms, spin-polarised, light settings): from 35 s to 3.4 min (both of those: 8 k-points) on 16 vCPUs (AMD EPYC), summing to 6.4 min.", "r²SCAN+U+rVV10 relaxation, 7 runs (spin-polarised): from 24 s (57 atoms, 24 k-points, 2 steps) to 85 s (57 atoms, 24 k-points, 14 steps) on 16 vCPUs (AMD EPYC), summing to 6.5 min.", "r²SCAN+U+rVV10 single point with band energies, 2 runs (57 atoms, 96 k-points, spin-polarised): 53 s (bands at 45 k-points) and 69 s (bands at 106 k-points) on 16 vCPUs (AMD EPYC).", "Together these used 5.7 vCPU-hours."]}}